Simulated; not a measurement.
{"formula": "VAl3", "space_group": "I4/mmm", "property": "plasma frequency and Fermi velocity", "method": {"name": "r²SCAN", "program": "The DFT code and BoltzTraP2 26.3.1", "known_error": "In our tests on 28 metals, its plasma frequencies missed the measured ones by 13% in the median and were mostly too high, most of all in the magnets Fe and FeSn, at 1.7 and 2.6 times the measured."}, "notes": ["BoltzTraP2 interpolated the bands from 2266 irreducible k-points. The sums over the Fermi surface are at 300 K, without spin–orbit coupling. The plasma frequency is Drude's, unscreened. All electrons are taken to have one mean free path λ, which isn't calculated. Correlations that make electrons heavier are left out."], "caution": "Some of these results are doubtful; see the notes after them.", "structure": {"cell": {"a": 3.744, "c": 8.24}, "sites": [["V", "2a", 0, 0, 0], ["Al", "2b", 0, 0, 0.5], ["Al", "4d", 0, 0.5, 0.25]], "relaxed_in": "r²SCAN", "starting_structure": "a calculated one from the Materials Project"}, "values": {"plasma_frequency_eV": 1.16, "rms_fermi_velocity_1e5_m_per_s": 1.95, "resistivity_times_mean_free_path_1e-16_ohm_m2": 89.4, "lowest_plasma_frequency_eV": 1.09, "highest_plasma_frequency_eV": 1.29, "resistivity_times_mean_free_path_along_best_axis_1e-16_ohm_m2": 66.9, "resistivity_times_mean_free_path_along_worst_axis_1e-16_ohm_m2": 108}, "ground_state": {"method": "r²SCAN", "program": "dft", "energy_above_hull_meV_per_atom": 0, "magnetic_order": "none"}, "notes_on_the_results": {"notes": ["The plasma frequency is 1.09 eV in the ab plane and 1.29 along c, with a root mean square of 1.16.", "The resistivity times λ is 108 × 10⁻¹⁶ Ω m² in the ab plane and 66.9 along c, with a harmonic mean of 89.4.", "These figures aren't quite converged: between the two densest k-meshes that were used, the lowest, the middle and the highest plasma frequency differ by 0.06, 0.06 and 0.08 eV, and their root mean square by 6%.", "A check of the slopes at some points suggests that the interpolation makes the plasma frequency about 4% too low.", "In this method it has few carriers, whose number rests on a slight overlap of the bands, so these figures are only rough.", "The remaining notes are on the crystal's structure and ground state.", "The ground state's bands, in r²SCAN, touch or overlap only slightly, and that functional can close a real gap."]}, "run_times": {"this_property": ["r²SCAN single point with band energies, 6 runs (4 atoms, 864 k-points): from 5 s (bands at 330 k-points) to 12 s (bands at 728 k-points) on 4 vCPUs (Intel Xeon), summing to 44 s.", "r²SCAN single point with band energies (4 atoms, 864 k-points, bands at 2,266 k-points): 10 s on 16 vCPUs (AMD EPYC).", "BoltzTraP2, band interpolation and Boltzmann transport, 4 runs (4 atoms): from 3 s (4 bands, 153 irreducible k-points) to 30 s (5 bands, 2,266 irreducible k-points) on 4 vCPUs (Intel Xeon), summing to 42 s.", "Together these used 8.4 vCPU-minutes."]}}